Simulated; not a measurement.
{"formula": "Ce4NS3Cl3", "space_group": "Cmc2_1", "property": "a calculation that gave no result", "of": {"calculation": "the dielectric response"}, "method": {"name": "the dielectric response, for the crystal as relaxed in r²SCAN", "program": "dft"}, "notes": ["Perturbation theory here doesn't take r²SCAN with spin. So this calculation moves atoms for the vibrations and the Born charges, and takes the electronic permittivity from HSE06, or failing that from PBEsol. It also repeats the whole in PBEsol, for comparison.", "The remaining notes are on the crystal's structure and ground state.", "r²SCAN leaves the 4f electron of trivalent Ce at the Fermi level, which can make an insulator a metal. A partly filled 4f shell has several states in r²SCAN, and a calculation can end in one that is up to 0.1 eV per atom above the lowest.", "r²SCAN can choose the wrong magnetic order, or give one to a crystal that really has none."], "caution": "The crystal's structure or ground state is in some doubt; see the notes after the results.", "structure": {"cell": {"a": 9.366, "b": 16.211, "c": 6.947}, "sites": [["Ce", "4a", 0, 0.1597, 0], ["Ce", "4a", 0, 0.2983, 0.4571], ["Ce", "8b", 0.1993, 0.1021, 0.4578], ["N", "4a", 0, 0.1668, 0.3437], ["S", "4a", 0, 0.0285, 0.7285], ["S", "8b", 0.2004, 0.2333, 0.7422], ["Cl", "4a", 0, 0.3721, 0.0707], ["Cl", "8b", 0.1966, 0.4344, 0.5655]], "relaxed_in": "r²SCAN", "starting_structure": "a calculated one from the Materials Project"}, "ground_state": {"method": "r²SCAN", "program": "dft", "energy_above_hull_meV_per_atom": 0, "magnetic_order": "ferrimagnetic"}, "notes_on_the_results": {"notes": ["The electrons settled in another magnetic state.", "The remaining notes are on the crystal's structure and ground state.", "The crystal's relaxation began in space group P6_3mc with 22 atoms in the primitive cell, and didn't keep that symmetry.", "Beside the open 4f shell of trivalent Ce, the gap in r²SCAN usually opens at the 4f levels, and one of this size was typically a third of HSE06's in our tests."]}, "run_times": {"this_calculation": ["r²SCAN single point with Berry-phase polarisation, with its SCF unconverged, 6 runs (22 atoms, 96 k-points, spin-polarised): 11 to 63 min each on 16 vCPUs (AMD EPYC), summing to 3.9 h.", "r²SCAN single point with Berry-phase polarisation (22 atoms, 96 k-points, spin-polarised): 64 min on 16 vCPUs (AMD EPYC).", "Together these used 79 vCPU-hours."]}}